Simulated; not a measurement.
{"formula": "Hf4FeP", "space_group": "P4/mcc", "property": "magnetic ground state among collinear orders", "method": {"name": "r²SCAN", "program": "dft", "known_error": "On metals of V to Ni other than oxides and halides in our tests, it told rightly whether a magnet has a net moment or is an antiferromagnet in 82 of 96, made strong magnets' net moments 14% too large on average, and gave moments to 13 of 22 that have no magnetic order. Its competing phases and elements may have used one too. Put on one zero, their energies agreed within 0.13 meV per atom in nine of ten, but about one magnetic run in fifty ended in another state."}, "notes": ["The moments are spins alone, and a site's is that within a sphere whose radius is about 0.4 of its atom's shortest bond.", "The values with spin–orbit coupling rest on a further run, with no atom moved and the spins started along c. All the others leave it out.", "Moments that are too large can reverse the polarisation's sign, as they do in iron.", "r²SCAN puts the magnetic metals Cr, Fe and Co too low in energy beside many of their compounds, so one that has been made can seem unstable, most of all where that element is among its competing phases.", "In our tests r²SCAN made most magnetic metals' net moments too large, a few by over half. A weak moment can be several times too large, and even a large one may not be real."], "caution": "Some of these results are doubtful; see the notes after them.", "values": {"magnetic_order": "ferromagnetic", "kind_of_order_is_decided_in_this_method": true, "net_moment_μB_per_formula_unit": 0.86, "magnetisation_T": 0.092, "site_moments_μB": {"Hf": -0.14, "Fe": 1.98}, "spin_polarisation_at_fermi_level_percent": -8, "with_spin_orbit": {"sizes_of_spin_moments_μB": {"Fe": 1.98}, "net_spin_moment_μB_per_formula_unit": 0.97}, "without_it_on_the_same_k_points": {"sizes_of_spin_moments_μB": {"Fe": 1.99}, "net_spin_moment_μB_per_formula_unit": 0.96}, "list_of_orders": [{"order": "parallel spins", "energy_meV_per_magnetic_atom": 0}, {"order": "spins opposed in none of the Fe–Fe pairs at 2.64 Å and 1/4 at 6.40 Å", "energy_meV_per_magnetic_atom": 11.9}, {"order": "spins opposed in none of the Fe–Fe pairs at 2.64 Å and half at 6.40 Å", "energy_meV_per_magnetic_atom": 15.1}, {"order": "spins opposed in none of the Fe–Fe pairs at 2.64 Å and all at 6.40 Å", "energy_meV_per_magnetic_atom": 21}, {"order": "spins opposed in all of the Fe–Fe pairs at 2.64 Å and all at 6.40 Å", "energy_meV_per_magnetic_atom": 185}]}, "structure": {"cell": {"a": 6.405, "c": 5.277}, "sites": [["Hf", "8m", 0.1599, 0.3358, 0], ["Fe", "2a", 0, 0, 0.25], ["P", "2c", 0.5, 0.5, 0.25]], "relaxed_in": "r²SCAN", "starting_structure": "a calculated one from the Materials Project"}, "ground_state": {"method": "r²SCAN", "program": "dft", "energy_above_hull_meV_per_atom": 120}, "notes_on_the_results": {"notes": ["By their coarse meshes of k-points, the list's energies can be several meV off.", "The polarisation is averaged over about 0.1 eV, and is negative since it favours the minority spin.", "This is the lowest state found from 16 collinear starts. The list's distances and energies, per Fe, are from rougher runs with fewer k-points, on the structure relaxed from parallel spins. With the two compared states relaxed and with the full k-points, the best other state of short period lies 13.2 meV per Fe higher. An order that turns over less often, as with two layers up and two down, lies closer to parallel spins, at +11.4 meV per Fe with the full k-points, but isn't counted as the best other state. The list leaves out further states, from +105 up."]}}